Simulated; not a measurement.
{"formula": "Na2Mg(CO3)2", "space_group": "R-3", "property": "relaxed structure and ground state", "method": {"name": "vdW-DF-cx", "program": "VASP 6.6.1", "in_general": "The crystal is relaxed with density functional theory in VASP, a plane-wave PAW code, using vdW-DF-cx, a nonlocal van der Waals functional, with spin. DFT starts from a learned potential's guess (PET-MAD or PET-OMat) where that lies near the starting structure, and from the starting structure too where the guess goes far. A few collinear magnetic orders are tried wherever a moment survives, and the relaxation keeps the starting symmetry unless such an order lowers it. All this is at 0 K, for perfectly ordered crystals, without zero-point energy, spin–orbit coupling or a Hubbard U. VASP gives the energies, forces and stresses, and our own optimiser moves the atoms and the cell, with the stress corrected for the finite cutoff."}, "structure": {"cell": {"a": 4.973, "c": 16.337}, "sites": [["Na", "6c", 0, 0, 0.1999], ["Mg", "3a", 0, 0, 0], ["C", "6c", 0, 0, 0.4095], ["O", "18f", 0.0432, 0.4527, 0.2558]], "relaxed_in": "vdW-DF-cx", "starting_structure": "a measured one from the Crystallography Open Database", "before_relaxation": {"space_group": "R-3", "cell": {"a": 4.942, "c": 16.406}, "sites": [["Na", "6c", 0, 0, 0.196], ["Mg", "3a", 0, 0, 0], ["C", "6c", 0, 0, 0.41], ["O", "18f", 0.0403, 0.4657, 0.2567]]}}, "values": {"volume_Å3_per_atom": 10.6, "density_g_per_cm3": 2.71, "formation_energy_eV_per_atom": -1.965, "band_gap_eV": 4.54, "least_direct_gap_eV": 4.61, "magnetic_order": "none"}, "measured": ["Measured at an unlisted temperature: a = 4.942 Å and c = 16.406 Å (American Mineralogist 58, 211, 1973; COD 9000298). The relaxed volume is 0.8% larger. In the measured cell, the relaxed fractional coordinates put every atom within 0.08 Å of its measured place."], "notes_on_the_results": {"notes": ["Relaxed Na₂Mg(CO₃)₂: space group R-3, 11 atoms in the primitive cell, 10.60 Å³ per atom, 2.71 g/cm³", "Neighbours: Na has 6 O (3 at 2.34 and 3 at 2.60 Å) [3 more O at 2.98 Å]. Mg has 6 O at 2.09 Å [MgO₆ octahedron, angles 87 to 93°]. C has 3 O at 1.30 Å. O has 1 C at 1.30 Å, 1 Mg at 2.09 Å and 2 Na at 2.34 and 2.60 Å. The shortest Na–Na distance is 3.07 Å and Na–Mg 3.27 Å.", "Formation energy: −1.965 eV per atom, from bcc Na (space group Im-3m), hcp Mg (space group P6_3/mmc), graphite (space group P6_3/mmc) and O₂ molecules.", "Magnetism: no moments survive from a start with parallel spins.", "Band gap (vdW-DF-cx): 4.54 eV, indirect, from the zone-boundary point k = (0.5, 0, 0.5) to Γ. The least direct gap is 4.61 eV, at Γ. Here k is in the reciprocal axes of the conventional cell."]}, "run_times": {"this_calculation": ["VASP, vdW-DF-cx single point, 2 runs (11 atoms): 30 s (50 k-points, spin-polarised, light settings) and 58 s (196 k-points) on 16 vCPUs (AMD EPYC).", "The learned potential PET-OMat, finite-difference Hessian to precondition DFT's relaxation (11 atoms): 8 s on 4 vCPUs (Intel Xeon).", "VASP, vdW-DF-cx relaxation (11 atoms, 50 k-points, 3 steps): 49 s on 16 vCPUs (AMD EPYC).", "VASP, vdW-DF-cx single point with band energies (11 atoms, 81 k-points, bands at 170 k-points): 90 s on 16 vCPUs (AMD EPYC).", "Together these used 61 vCPU-minutes."]}}